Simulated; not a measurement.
{"formula": "HfZrBi", "space_group": "I4mm", "property": "plasma frequency and Fermi velocity", "method": {"name": "r²SCAN", "program": "The DFT code and BoltzTraP2 26.3.1", "known_error": "In our tests on 28 metals, its plasma frequencies missed the measured ones by 13% in the median and were mostly too high, most of all in the magnets Fe and FeSn, at 1.7 and 2.6 times the measured."}, "notes": ["BoltzTraP2 interpolated the bands from 910 irreducible k-points. The sums over the Fermi surface are at 300 K, without spin–orbit coupling. The plasma frequency is Drude's, unscreened. All electrons are taken to have one mean free path λ, which isn't calculated. Correlations that make electrons heavier are left out.", "These are the figures of the magnetic order that is given, and can change much with that order."], "caution": "The crystal's structure or ground state is in some doubt; see the notes after the results.", "structure": {"cell": {"a": 3.784, "c": 9.727}, "sites": [["Hf", "2a", 0, 0, 0], ["Zr", "2a", 0, 0, 0.3274], ["Bi", "2a", 0, 0, 0.6633]], "relaxed_in": "r²SCAN", "starting_structure": "a calculated one from the Alexandria database"}, "values": {"plasma_frequency_eV": 2.78, "rms_fermi_velocity_1e5_m_per_s": 3.43, "resistivity_times_mean_free_path_1e-16_ohm_m2": 23.6, "lowest_plasma_frequency_eV": 2.61, "highest_plasma_frequency_eV": 3.1, "resistivity_times_mean_free_path_along_best_axis_1e-16_ohm_m2": 20.1, "resistivity_times_mean_free_path_along_worst_axis_1e-16_ohm_m2": 25.9}, "ground_state": {"method": "r²SCAN", "program": "dft", "energy_above_hull_meV_per_atom": 61, "magnetic_order": "antiferromagnetic", "kind_of_order_is_decided_in_this_method": false}, "notes_on_the_results": {"notes": ["The plasma frequency is 2.61 eV in the ab plane and 3.10 along c, with a root mean square of 2.78. On their own k-mesh, these sums have 0.58 states per eV and atom at the Fermi level.", "The resistivity times λ is 25.9 × 10⁻¹⁶ Ω m² in the ab plane and 20.1 along c, with a harmonic mean of 23.6.", "The remaining notes are on the crystal's structure and ground state.", "The magnetic order is undecided, since the lowest states are too close to rank with confidence. DFT often gives a metal weak moments that the real one lacks, so this one's may not be real."]}, "run_times": {"this_property": ["r²SCAN single point with band energies, 7 runs (6 atoms, 1,600 k-points, spin-polarised): from 26 s (bands at 72 k-points) to 75 s (bands at 910 k-points) on 16 vCPUs, summing to 4.8 min.", "BoltzTraP2, band interpolation and Boltzmann transport, 4 runs (6 atoms, 10 bands): from 3 s (147 irreducible k-points) to 10 s (910 irreducible k-points) on 4 vCPUs (AMD EPYC), summing to 23 s.", "Together these used 78 vCPU-minutes."]}}